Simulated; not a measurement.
{"formula": "BaSr2TeO6", "space_group": "R-3", "property": "relaxed structure and formation energy", "method": {"name": "r²SCAN", "program": "dft", "known_error": "On oxides and halides in our tests, it missed measured formation enthalpies by 0.07 eV per atom and volumes by 1% on average. Its competing phases and elements may have used any of our builds. Put on one zero, their energies agreed within 0.13 meV per atom in nine of ten, but about one magnetic run in fifty ended in another state."}, "notes": ["A learned potential took the relaxation's first steps, and DFT finished it. No distortion of lower symmetry was looked for, except any that an order of spins or orbitals brings, so the crystal may be unstable against one.", "The values with spin–orbit coupling rest on a further run, with no atom moved. All the others leave it out.", "The hull is built from a list of measured and predicted phases of these elements, in the same method. Most of those were relaxed by a learned potential and then loosely by DFT, which in a few left the potential's cell as it was.", "The formation energy is relative to bcc Ba, fcc Sr (ferromagnetic in r²SCAN, unlike the real metal; the moments lower that metal by about 8 meV per Sr atom), trigonal Te and O₂ molecules.", "Our list of phases has no other structure of this formula, so none was compared.", "The gap in r²SCAN is typically 20 to 30% too narrow, by our tests."], "values": {"formation_energy_eV_per_atom": -2.463, "energy_above_hull_meV_per_atom": 97, "cohesive_energy_eV_per_atom": 4.96, "band_gap_eV": 3.95, "gap_is_direct": false, "least_direct_gap_eV": 4.31, "density_g_per_cm3": 5.5, "volume_Å3_per_atom": 16.19, "magnetic_order": "none", "formation_energy_with_spin_orbit_eV_per_atom": -2.456, "band_gap_with_spin_orbit_eV": 3.96, "least_direct_gap_with_spin_orbit_eV": 4.32, "dimensions_of_bonding": 3, "is_polar": false, "nearest_neighbours_Å": {"Te–O": 1.94, "Sr–O": 2.5, "Ba–O": 2.61}, "neighbours": {"Ba": "6 O at 2.61 Å [BaO₆ octahedron, angles 82 to 98°]", "Sr": "6 O (3 at 2.50 and 3 at 2.70 Å) [3 more O at 3.47 Å]", "Te": "6 O at 1.94 Å [TeO₆ octahedron]", "O": "1 Te at 1.94 Å, 2 Sr at 2.50 and 2.70 Å and 1 Ba at 2.61 Å"}, "shortest_distances_of_other_pairs_Å": {"Ba–Sr": 3.72}, "lowest_mixture_of_other_formulas": [{"formula": "Sr3TeO6", "space_group": "P-1", "share_of_atoms": 0.5, "formation_energy_eV_per_atom": -2.558, "structure_is_from": "the Materials Project"}, {"formula": "Ba2SrTeO6", "space_group": "R-3", "share_of_atoms": 0.5, "formation_energy_eV_per_atom": -2.562, "structure_is_from": "the Materials Project"}], "energy_above_that_mixture_meV_per_atom": 97}, "measured": ["Measured on BaSr2TeO6 (phase not stated): optical gap 5.16 eV (powder, doped with Dy3+, x = 0.02, diffuse reflectance Tauc plot).", "Measured on BaSr2TeO6 (phase not stated): optical gap 5.17 eV (powder, doped with Dy3+, x = 0.06, diffuse reflectance Tauc plot).", "Measured on BaSr2TeO6 (phase not stated): optical gap 5.17 eV (powder, doped with Dy3+, x = 0.08, diffuse reflectance Tauc plot)."], "structure": {"cell": {"a": 6.234, "c": 14.43}, "sites": [["Ba", "3a", 0, 0, 0], ["Sr", "6c", 0, 0, 0.2692], ["Te", "3b", 0, 0, 0.5], ["O", "18f", 0.0247, 0.2636, 0.5789]], "relaxed_in": "r²SCAN", "before_relaxation": {"source": "a calculated one from the Open Quantum Materials Database", "space_group": "R-3", "cell": {"a": 6.212, "c": 14.495}, "sites": [["Ba", "3a", 0, 0, 0], ["Sr", "6c", 0, 0, 0.2694], ["Te", "3b", 0, 0, 0.5], ["O", "18f", 0.0227, 0.2654, 0.5791]]}}, "notes_on_the_results": {"notes": ["Through its 6 O, Ba shares edges with 6 Sr, and corners with 6 Te. Through its 6 O, Sr shares a face with 1 Te, edges with 3 Ba and 3 Sr, and corners with 3 Te. Through its 6 O, Te shares faces with 2 Sr, and corners with 6 Ba and 6 Sr.", "No moments survive from a start with parallel spins.", "The band gap is indirect, from the zone-boundary point k = (0.5, 0, 0.5) to Γ. The least direct gap lies at Γ. Here k is in the reciprocal axes of the conventional cell."]}, "run_times": {"relaxation_and_ground_state": ["The learned potential PET-MAD, first guess at the structure, which DFT may not use (10 atoms): 29 s on 4 vCPUs (AMD EPYC).", "r²SCAN single point, 3 runs (10 atoms): from 6 s (50 k-points) to 18 s (4×4×4 k-mesh, spin-polarised) on 4 vCPUs (Intel Xeon), summing to 35 s.", "r²SCAN relaxation (10 atoms, 4×4×4 k-mesh, 5 steps): 17 s on 4 vCPUs (Intel Xeon).", "r²SCAN single point with band energies, 3 runs (10 atoms, 4×4×4 k-mesh): from 11 s (bands at 15 k-points) to 18 s (bands at 80 k-points) on 4 vCPUs (Intel Xeon), summing to 41 s.", "r²SCAN+SOC single point with band energies (10 atoms, 50 k-points, bands at 9 k-points): 7 s on 16 vCPUs (Intel Xeon).", "Together these used 10 vCPU-minutes."]}}